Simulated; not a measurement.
{"formula": "Rb2OsOCl5", "space_group": "I4mm", "property": "effective masses", "method": {"name": "r²SCAN+rVV10 without spin–orbit coupling or phonons, as the bare bands' conductivity masses, averaged over each edge's carriers at 300 K", "program": "The DFT code and BoltzTraP2 26.3.1"}, "notes": ["A carrier's mass is the harmonic mean over directions.", "The distance to the next band is the least at one k-point, among the states within 0.1 eV of the edge.", "The masses are averaged over magnetic domains.", "Spin–orbit coupling on its heavy atoms can change the masses markedly.", "The moments are held in their order, which a real crystal may have lost at 300 K. Another order, even of nearly the same energy, can halve or double a heavy mass.", "Values are capped at 50 mₑ. A heavier mass is only rough, and the interpolation's noise can make it far too light.", "The remaining notes are on the crystal's structure and ground state.", "Without a U, the gap in r²SCAN+rVV10 of a compound with moments on an open d shell can be several times too narrow.", "The magnetic orders were compared without spin–orbit coupling, which is strong on Os, and can change which is lowest.", "r²SCAN+rVV10 can choose the wrong magnetic order, or give one to a crystal that really has none."], "caution": "Some of these results are doubtful; see the notes after them.", "values": {"electron_mass_mₑ": 3.6, "electron_masses_by_direction_mₑ": {"in the ab plane": 4.8, "along c": 2.5}, "electron_density_of_states_mass_mₑ": 4.2, "effective_density_of_conduction_states_at_300_K_per_cm3": 2.2e+20, "distance_to_the_next_conduction_band_of_its_spin_eV": 0.31, "hole_mass_mₑ": "over 50", "hole_masses_by_direction_mₑ": {"in the ab plane": "over 50", "along c": 38}, "hole_density_of_states_mass_mₑ": 16, "effective_density_of_valence_states_at_300_K_per_cm3": 1.6e+21, "distance_to_the_next_valence_band_of_its_spin_eV": 0.09}, "structure": {"cell": {"a": 6.994, "c": 9.43}, "sites": [["Rb", "4b", 0, 0.5, 0], ["Os", "2a", 0, 0, 0.235], ["O", "2a", 0, 0, 0.0522], ["Cl", "2a", 0, 0, 0.4922], ["Cl", "8c", 0.2385, 0.2385, 0.2512]], "relaxed_in": "r²SCAN+rVV10", "starting_structure": "a calculated one from the Alexandria database"}, "ground_state": {"method": "r²SCAN+rVV10", "program": "dft", "energy_above_hull_meV_per_atom": 40, "magnetic_order": "antiferromagnetic"}, "notes_on_the_results": {"notes": ["Holes: 64 mₑ in the ab plane and 38.1 along c, with a harmonic mean of 52. Their density-of-states mass, with all bands and valleys, is 15.9 mₑ. At the edge's own wavevector, the next band of its spin lies 0.27 eV lower. Among the states within 0.1 eV of the edge, that vertical distance falls to about 0.09 eV.", "The gap of these bands, 0.36 eV, is well under HSE06's, 1.68, so their edges may be other states than the real ones, or have other shapes.", "The magnetic cell is twice as large as the crystal's primitive cell. That folds the bands, so the next band can be the same one, brought from another wavevector.", "The remaining notes are on the crystal's structure and ground state.", "The pattern of the opposed spins is in doubt, since the order that was lowest in rougher runs seems to lack a change of structure by which the ground state gained.", "In its magnetic order, a distortion strains the crystal by up to 2.6% and shifts atoms by up to 0.07 Å, which is averaged out in the structure that is given."], "on_the_method": {"known_error": "We have no test on magnets or on bands as narrow as its electrons' and holes', whose masses depend strongly on the functional, and whose real carriers often hop as small polarons."}}, "run_times": {"this_property": ["r²SCAN+rVV10 single point with band energies, 5 runs (18 atoms, 108 k-points, spin-polarised): from 22 s (bands at 17 k-points) to 98 s (bands at 320 k-points) on 16 vCPUs (Intel Xeon), summing to 5.5 min.", "BoltzTraP2, band interpolation and Boltzmann transport (18 atoms, 10 bands, 160 irreducible k-points): 3 s on 4 vCPUs (AMD EPYC).", "Together these used 89 vCPU-minutes."]}}